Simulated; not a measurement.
{"series": "On fluorides and fluorinated surfaces, Sn(acac)₂ hands one acac to a metal atom, and leaves with one of the surface's halogen atoms", "what_changes": "the surface", "about": "These values are gathered from the members' own records, and the series may have further members that aren't given here. A pair of members is compared in the methods that have both. The methods disagree on it if two put it in opposite orders, each by more than any stated margin, and it's otherwise too close to tell if one is within that margin. Signs are counted likewise. A percentage is null where the mean size is within the margin. Agreement between methods doesn't show that they're right.", "quantities": [{"quantity": "the barrier from the lowest earlier minimum on the surface to the saddle, in eV"}, {"quantity": "the largest rise on the whole way from the reactants to the products, any desorption included, in eV", "methods_and_checks": ["A model of a step in thermal atomic layer etching. Materials and reagents are varied systematically, so this pair needn't be a known or workable etch. A star marks what is bound to the surface. Each gas is the one written molecule, though some would condense or form dimers, as those of Al and Ga do strongly. Plane-wave PAW DFT on slabs in the DFT code, with no zero-point terms. A learned potential proposed the structures, r²SCAN+rVV10 converged them, and any other method is a single point on those. This sort missed our check against the temperatures at which chlorosilanes begin to exchange Cl for F on fluoride powders, which tests only an order. Over 14 cases, the path's highest point over the free reagent in r²SCAN+rVV10 put 16 of 22 like pairs (73%) in the measured order, where the mark was 75% and chance gives 50%. No other reagent or sort of surface was tested. Si(CH₃)₄, which doesn't react, lay above SiCl₄ on 5 of the 5 fluorides that have both values, where the mark was 5 of 6. No single step's measured barrier was found. RPBE has no dispersion term, so can put a state that dispersion binds, as it does a large adsorbed molecule, far too high. The methods' agreement is therefore also counted without it. A search with twice the effort and another seed led DFT to a highest saddle or a product over 0.1 eV lower in 8 of 28 repeated cases (by up to 1.19 eV), and to another sort of outcome in 3. On bare oxides alone, it found a lower one in 4 of 7. "], "members": [{"member": "AlN(0001), with three F for every four top Al atoms", "note": "F* + Sn(acac)₂ → acac* + SnF(acac). acac is acetylacetonate. Sn goes to a terminal F that isn't bonded to that Al atom. The path's last stretch only trades one F for another, and may not be needed. The path starts with the metal atom's site already opened, whose barrier is unknown. In r²SCAN+rVV10 this path's own products lie 1.1 eV above the saddle. Its path ends far above the lowest product."}, {"member": "BaF₂(111)", "note": "F* + Sn(acac)₂ → acac* + SnF(acac). acac is acetylacetonate. Sn goes to a bridging F of the same Ba atom. No path was found."}, {"member": "CaF₂(111)", "note": "F* + Sn(acac)₂ → acac* + SnF(acac). acac is acetylacetonate. Sn goes to a bridging F of the same Ca atom. The Sn–F bond is already made at the path's start, and its forming may have a barrier. In r²SCAN+rVV10 this path's own products lie 0.6 eV above the saddle. Its own record lists a doubt.", "r²SCAN+rVV10": 1.46, "HSE06-D3(BJ)": 1.41, "rev-vdW-DF2": 1.15, "RPBE": 1.31, "ωB97M-V": 1.41}, {"member": "GaF₃(01-12) at its fivefold site", "note": "F* + Sn(acac)₂ → acac* + SnF(acac). acac is acetylacetonate. Sn goes to a terminal F that isn't bonded to that Ga atom. The Sn–F bond is already made at the path's start, and its forming may have a barrier. In r²SCAN+rVV10 this path's own products lie 0.3 eV above the saddle. No path was converged up to one of its minima, so a higher saddle may lie there. Only a later part of the step has a saddle."}, {"member": "GaF₃(01-12) with one added GaF₃ unit", "note": "F* + Sn(acac)₂ → acac* + SnF(acac). acac is acetylacetonate. Sn goes to a bridging F of the same Ga atom. In r²SCAN+rVV10 another proposed path, which wasn't followed, has a saddle 0.5 eV lower. Its path ends far above the lowest product."}, {"member": "GaN(0001), with three F for every four top Ga atoms", "note": "F* + Sn(acac)₂ → acac* + SnF(acac). acac is acetylacetonate. Sn goes to a terminal F that isn't bonded to that Ga atom. The path's last stretch only trades one F for another, and may not be needed. The path starts with the metal atom's site already opened, whose barrier is unknown. In r²SCAN+rVV10 this path's own products lie 1.4 eV above the saddle. It runs up to products 0.1 eV above their lowest form. Its own record lists a doubt. Its path starts with one bond already parted, for which no saddle was located.", "r²SCAN+rVV10": 2.9, "HSE06-D3(BJ)": 3.0, "rev-vdW-DF2": 2.26, "RPBE": 0.89, "ωB97M-V": 2.79}, {"member": "HfF₄(100)", "note": "F* + Sn(acac)₂ → acac* + SnF(acac). acac is acetylacetonate. Sn goes to a terminal F of the same Hf atom. In r²SCAN+rVV10 it is the leaving molecule's desorption (with any later settling of the surface), after the exchange, from the most strongly bound state that a separate search found, into which no path was calculated. Along the path alone it's 0.64 eV. It runs up to products 0.1 eV above their lowest form. No saddle was found on its path. Its own record lists a doubt.", "r²SCAN+rVV10": 1.8, "HSE06-D3(BJ)": 1.64, "rev-vdW-DF2": 1.47, "RPBE": 0.42, "ωB97M-V": 1.86}, {"member": "HfF₄(100) with one added HfF₄ unit", "note": "F* + Sn(acac)₂ → acac* + SnF(acac). acac is acetylacetonate. Sn goes to a terminal F of the same Hf atom. Another pose relaxed to a reacted state, so there may be an easier way. In r²SCAN+rVV10 this path's own products lie 0.5 eV above the saddle. Its rise runs up to a product that has a lower form."}, {"member": "InF₃(01-12)", "note": "F* + Sn(acac)₂ → acac* + SnF(acac). acac is acetylacetonate. Sn goes to a bridging F of the same In atom. No path was found."}, {"member": "LaF₃(0001)", "note": "F* + Sn(acac)₂ → acac* + SnF(acac). acac is acetylacetonate. Sn goes to a bridging F that isn't bonded to that La atom. The Sn–F bond is already made at the path's start, and its forming may have a barrier. In r²SCAN+rVV10 this path's own products lie 0.6 eV above the saddle. In r²SCAN+rVV10 another proposed path, which wasn't followed, has a saddle 0.3 eV lower. Once the gas had left, the ligand moved to another atom. Only a later part of the step has a saddle."}, {"member": "LiF(100)", "note": "F* + Sn(acac)₂ → acac* + SnF(acac). acac is acetylacetonate. Sn goes to a bridging F that isn't bonded to that Li atom. Once the gas had left, the ligand moved to another atom. The path was followed only to where the leaving halogen is still bonded to the surface, so a saddle may follow, and the rise may be larger. No saddle was found on its path. Its own record lists a doubt.", "r²SCAN+rVV10": 1.81, "HSE06-D3(BJ)": 1.92, "rev-vdW-DF2": 1.52, "RPBE": 0.81, "ωB97M-V": 1.75}, {"member": "MgF₂(110)", "note": "F* + Sn(acac)₂ → acac* + SnF(acac). acac is acetylacetonate. Sn goes to a bridging F that isn't bonded to that Mg atom. Another pose relaxed to a reacted state, so there may be an easier way. In r²SCAN+rVV10 this path's own products lie 0.4 eV above the saddle. In r²SCAN+rVV10 it is the leaving molecule's desorption (with any later settling of the surface), after the exchange, from the most strongly bound state that a separate search found, into which no path was calculated. Along the path alone it's 1.28 eV. Its own record lists a doubt.", "r²SCAN+rVV10": 2.29, "HSE06-D3(BJ)": 2.22, "rev-vdW-DF2": 1.95, "RPBE": 1.55, "ωB97M-V": 2.28}, {"member": "ScF₃(100) at its fivefold site", "note": "F* + Sn(acac)₂ → acac* + SnF(acac). acac is acetylacetonate. Sn goes to a terminal F that isn't bonded to that Sc atom. Another pose relaxed to a reacted state, so there may be an easier way. The Sn–F bond is already made at the path's start, and its forming may have a barrier. In r²SCAN+rVV10 this path's own products lie 1.7 eV above the saddle. Its path ends far above the lowest product."}, {"member": "ScF₃(100) at its sixfold site", "note": "F* + Sn(acac)₂ → acac* + SnF(acac). acac is acetylacetonate. Sn goes to a terminal F of the same Sc atom. Another pose relaxed to a reacted state, so there may be an easier way. The Sn–F bond is already made at the path's start, and its forming may have a barrier. In r²SCAN+rVV10 this path's own products lie 1.2 eV above the saddle. Its own record lists a doubt. Its path starts with one bond already parted, for which no saddle was located.", "r²SCAN+rVV10": 2.18, "HSE06-D3(BJ)": 2.19, "rev-vdW-DF2": 1.9, "RPBE": 0.87, "ωB97M-V": 2.26}, {"member": "SnF₄(001)", "note": "F* + Sn(acac)₂ → acac* + SnF(acac). acac is acetylacetonate. Sn goes to a terminal F of the same Sn atom. The path starts after a move of one of the surface's F, whose barrier is unknown. In r²SCAN+rVV10 this path's own products lie 0.8 eV above the saddle. Its own record lists a doubt. Its path starts with one bond already parted, for which no saddle was located.", "r²SCAN+rVV10": 0.93, "HSE06-D3(BJ)": 0.79, "rev-vdW-DF2": 0.85, "RPBE": 0.25, "ωB97M-V": 0.97}, {"member": "SrF₂(111)", "note": "F* + Sn(acac)₂ → acac* + SnF(acac). acac is acetylacetonate. Sn goes to a bridging F that isn't bonded to that Sr atom. No path was found."}, {"member": "YF₃(010)", "note": "F* + Sn(acac)₂ → acac* + SnF(acac). acac is acetylacetonate. Sn goes to a bridging F that isn't bonded to that Y atom. In r²SCAN+rVV10 this path's own products lie 0.9 eV above the saddle. In r²SCAN+rVV10 it is the leaving molecule's desorption (with any later settling of the surface), after the exchange, from the most strongly bound state that a separate search found, into which no path was calculated. Along the path alone it's 1.39 eV. Its own record lists a doubt.", "r²SCAN+rVV10": 1.54, "HSE06-D3(BJ)": 1.49, "rev-vdW-DF2": 1.26, "RPBE": 1.11, "ωB97M-V": 1.55}, {"member": "ZnF₂(110)", "note": "F* + Sn(acac)₂ → acac* + SnF(acac). acac is acetylacetonate. Sn goes to a bridging F that isn't bonded to that Zn atom. No path was found."}, {"member": "ZnF₂(110) with one added ZnF₂ unit", "note": "F* + Sn(acac)₂ → acac* + SnF(acac). acac is acetylacetonate. Sn goes to a bridging F of the same Zn atom. Another pose relaxed to a reacted state, so there may be an easier way. In r²SCAN+rVV10 this path's own products lie 0.1 eV above the saddle. In r²SCAN+rVV10 another proposed path, which wasn't followed, has a saddle 0.7 eV lower. In r²SCAN+rVV10 it is the leaving molecule's desorption (with any later settling of the surface), after the exchange, from the most strongly bound state that a separate search found, into which no path was calculated. Along the path alone it's 1.04 eV. Its own record lists a doubt. Its path starts with one bond already parted, for which no saddle was located.", "r²SCAN+rVV10": 1.92, "HSE06-D3(BJ)": 1.79, "RPBE": 0.35, "ωB97M-V": 1.88}, {"member": "amorphous AlF₃", "note": "F* + Sn(acac)₂ → acac* + SnF(acac). acac is acetylacetonate. Sn goes to a bridging F of the same Al atom. No path was converged up to one of its minima, so a higher saddle may lie there. In r²SCAN+rVV10 it is the leaving molecule's desorption (with any later settling of the surface), after the exchange, from the most strongly bound state that a separate search found, into which no path was calculated. Along the path alone it's 2.28 eV. Its own record lists a doubt. Its saddle is very loose, or another motion's.", "r²SCAN+rVV10": 2.4, "HSE06-D3(BJ)": 2.38, "rev-vdW-DF2": 2.23, "RPBE": 2.97, "ωB97M-V": 2.4}, {"member": "amorphous AlOF", "note": "F* + Sn(acac)₂ → acac* + SnF(acac). acac is acetylacetonate. Sn goes to a terminal F that isn't bonded to that Al atom. Another pose relaxed to a reacted state, so there may be an easier way. The path's last stretch only trades one F for another, and may not be needed. In r²SCAN+rVV10 this path's own products lie 0.9 eV above the saddle. In r²SCAN+rVV10 another proposed path, which wasn't followed, has a saddle 1.2 eV lower. Its path ends far above the lowest product."}, {"member": "amorphous Al₂O₃ with 7.2 F per nm²", "note": "F* + Sn(acac)₂ → acac* + SnF(acac). acac is acetylacetonate. Sn goes to a terminal F of the same Al atom. The Sn–F bond is already made at the path's start, and its forming may have a barrier. The path starts after a move of one of the surface's F, whose barrier is unknown. In r²SCAN+rVV10 this path's own products lie 0.7 eV above the saddle. No path was converged up to one of its minima, so a higher saddle may lie there. It's on the prepared surface, which can rebuild to a lower form. Its path ends far above the lowest product."}, {"member": "amorphous GaF₃", "note": "F* + Sn(acac)₂ → acac* + SnF(acac). acac is acetylacetonate. Sn goes to a terminal F of the same Ga atom. Another pose relaxed to a reacted state, so there may be an easier way. In r²SCAN+rVV10 another proposed path, which the kept run didn't follow, has a saddle 0.2 eV lower. In r²SCAN+rVV10 it is the leaving molecule's desorption (with any later settling of the surface), after the exchange, from the most strongly bound state that a separate search found, into which no path was calculated. Along the path alone it's 1.13 eV. Its own record lists a doubt.", "r²SCAN+rVV10": 2.03, "HSE06-D3(BJ)": 1.79, "rev-vdW-DF2": 1.68, "RPBE": 1.16, "ωB97M-V": 2.02}, {"member": "amorphous HfF₄", "note": "F* + Sn(acac)₂ → acac* + SnF(acac). acac is acetylacetonate. Sn goes to a terminal F of the same Hf atom. No path was found."}, {"member": "amorphous HfOF₂", "note": "F* + Sn(acac)₂ → acac* + SnF(acac). acac is acetylacetonate. Sn goes to a terminal F of the same Hf atom. Another pose relaxed to a reacted state, so there may be an easier way. In r²SCAN+rVV10 this path's own products lie 0.3 eV above the saddle. Its path ends far above the lowest product."}, {"member": "amorphous HfO₂ with 6.7 F per nm²", "note": "F* + Sn(acac)₂ → acac* + SnF(acac). acac is acetylacetonate. Sn goes to a bridging F that isn't bonded to that Hf atom. Another pose relaxed to a reacted state, so there may be an easier way. In r²SCAN+rVV10 this path's own products lie 0.4 eV above the saddle. No path was converged up to one of its minima, so a higher saddle may lie there. In r²SCAN+rVV10 another proposed path, which wasn't followed, has a saddle 0.5 eV lower. Its path's highest saddle is another motion's. The whole face can rebuild to a lower form. Its starting surface lies 0.2 eV above its lowest form. In r²SCAN+rVV10 it is the leaving molecule's desorption (with any later settling of the surface), after the exchange, from the most strongly bound state that a separate search found, into which no path was calculated. Along the path alone it's 1.05 eV. Its own record lists a doubt.", "r²SCAN+rVV10": 1.93, "HSE06-D3(BJ)": 2.05, "rev-vdW-DF2": 1.57, "RPBE": 1.22, "ωB97M-V": 1.99}, {"member": "fluorinated anatase TiO₂(101), with 10.3 F per nm²", "note": "F* + Sn(acac)₂ → acac* + SnF(acac). acac is acetylacetonate. Sn goes to a terminal F of the same Ti atom. In r²SCAN+rVV10 it is the leaving molecule's desorption (with any later settling of the surface), after the exchange, from the most strongly bound state that a separate search found, into which no path was calculated. Along the path alone it's 0.89 eV. Its own record lists a doubt. Its path starts with one bond already parted, for which no saddle was located.", "r²SCAN+rVV10": 1.14, "HSE06-D3(BJ)": 1.04, "rev-vdW-DF2": 0.92, "RPBE": 1.4, "ωB97M-V": 1.17}, {"member": "fluorinated bixbyite In₂O₃(111), with 3.4 F per nm²", "note": "F* + Sn(acac)₂ → acac* + SnF(acac). acac is acetylacetonate. Sn goes to a bridging F of the same In atom. The Sn–F bond is already made at the path's start, and its forming may have a barrier. In r²SCAN+rVV10 this path's own products lie 0.6 eV above the saddle. Its path ends far above the lowest product."}, {"member": "fluorinated monoclinic HfO₂(-111), with 18.3 F per nm²", "note": "F* + Sn(acac)₂ → acac* + SnF(acac). acac is acetylacetonate. Sn goes to a terminal F of the same Hf atom. No path was converged up to one of its minima, so a higher saddle may lie there. It's on the prepared surface, which can rebuild to a lower form. In r²SCAN+rVV10 it is the leaving molecule's desorption (with any later settling of the surface), after the exchange, from the most strongly bound state that a separate search found, into which no path was calculated. Along the path alone it's 1.24 eV. Its own record lists a doubt. Off the path, the search met a minimum at -1.75 eV in r²SCAN+rVV10, in which one O has already passed from Sn to Hf104. So there may be an easier way, and no value counts from it.", "r²SCAN+rVV10": 1.98, "HSE06-D3(BJ)": 2.01, "rev-vdW-DF2": 1.6, "RPBE": 1.11, "ωB97M-V": 2.12}, {"member": "fluorinated monoclinic ZrO₂(-111), with 18.0 F per nm²", "note": "F* + Sn(acac)₂ → acac* + SnF(acac). acac is acetylacetonate. Sn goes to a terminal F of the same Zr atom. No path was converged up to one of its minima, so a higher saddle may lie there. Only a part of the step has a saddle, so this path may rise further. It's on the prepared surface, which can rebuild to a lower form. In r²SCAN+rVV10 it is the leaving molecule's desorption (with any later settling of the surface), after the exchange, from the most strongly bound state that a separate search found, into which no path was calculated. Along the path alone it's 1.16 eV. Its own record lists a doubt.", "r²SCAN+rVV10": 1.94, "HSE06-D3(BJ)": 2.01, "rev-vdW-DF2": 1.6, "RPBE": 1.09}, {"member": "fluorinated rutile SnO₂(110), with 9.3 F per nm²", "note": "F* + Sn(acac)₂ → acac* + SnF(acac). acac is acetylacetonate. Sn goes to a terminal F of the same Sn atom. The Sn–F bond is already made at the path's start, and its forming may have a barrier. In r²SCAN+rVV10 this path's own products lie 0.6 eV above the saddle. The gap all but closes on the way. HSE06-D3(BJ) is less sure here. Its own record lists a doubt.", "r²SCAN+rVV10": 3.61, "HSE06-D3(BJ)": 3.34, "rev-vdW-DF2": 3.89, "RPBE": 4.36}, {"member": "fluorinated wurtzite ZnO(10-10), with 11.9 F per nm²", "note": "F* + Sn(acac)₂ → acac* + SnF(acac). acac is acetylacetonate. Sn goes to a bridging F of the same Zn atom. The Sn–F bond is already made at the path's start, and its forming may have a barrier. In r²SCAN+rVV10 this path's own products lie 0.6 eV above the saddle. In r²SCAN+rVV10 another proposed path, which wasn't followed, has a saddle 0.2 eV lower. It's on the prepared surface, which can rebuild to a lower form. Its path ends far above the lowest product."}, {"member": "fluorinated α-Al₂O₃(0001), with 10.2 F per nm²", "note": "F* + Sn(acac)₂ → acac* + SnF(acac). acac is acetylacetonate. Sn goes to a terminal F of the same Al atom. A learned potential found a lower route with no saddle. Another pose relaxed to a reacted state, so there may be an easier way. Only a part of the step has a saddle, so this path may rise further. It's on the prepared surface, which can rebuild to a lower form. In r²SCAN+rVV10 it is the leaving molecule's desorption (with any later settling of the surface), after the exchange, from the most strongly bound state that a separate search found, into which no path was calculated. Along the path alone it's 1.06 eV. Its own record lists a doubt.", "r²SCAN+rVV10": 1.93, "HSE06-D3(BJ)": 1.9, "rev-vdW-DF2": 1.65, "RPBE": 0.64, "ωB97M-V": 1.93}, {"member": "fluorinated α-Al₂O₃(0001), with 15.3 F per nm²", "note": "F* + Sn(acac)₂ → acac* + SnF(acac). acac is acetylacetonate. Sn goes to a bridging F of the same Al atom. No path was found."}, {"member": "fluorinated β-Ga₂O₃(010), with 11.6 F per nm²", "note": "F* + Sn(acac)₂ → acac* + SnF(acac). acac is acetylacetonate. Sn goes to a terminal F that isn't bonded to that Ga atom. It's on the prepared surface, which can rebuild to a lower form. No path was found."}, {"member": "α-AlF₃(01-12) at its fivefold site", "note": "F* + Sn(acac)₂ → acac* + SnF(acac). acac is acetylacetonate. Sn goes to a terminal F that isn't bonded to that Al atom. Another pose relaxed to a reacted state, so there may be an easier way. The Sn–F bond is already made at the path's start, and its forming may have a barrier. In r²SCAN+rVV10 this path's own products lie 0.4 eV above the saddle. In r²SCAN+rVV10 it is the leaving molecule's desorption (with any later settling of the surface), after the exchange, from the most strongly bound state that a separate search found, into which no path was calculated. Along the path alone it's 1.13 eV. Its own record lists a doubt. Its path starts with one bond already parted, for which no saddle was located.", "r²SCAN+rVV10": 2.82, "HSE06-D3(BJ)": 2.64, "rev-vdW-DF2": 2.42, "RPBE": 0.93, "ωB97M-V": 2.79}, {"member": "α-AlF₃(01-12) at its sixfold site", "note": "F* + Sn(acac)₂ → acac* + SnF(acac). acac is acetylacetonate. Sn goes to a terminal F of the same Al atom. Another pose relaxed to a reacted state, so there may be an easier way. In r²SCAN+rVV10 this path's own products lie 0.3 eV above the saddle. A second try's path, which wasn't taken, has its top 0.3 eV lower in r²SCAN+rVV10, so there may be an easier way. In r²SCAN+rVV10 another proposed path, which the kept run didn't follow, has a saddle 1.7 eV lower. Its path ends far above the lowest product."}, {"member": "α-AlF₃(01-12) with one added AlF₃ unit", "note": "F* + Sn(acac)₂ → acac* + SnF(acac). acac is acetylacetonate. Sn goes to a terminal F of the same Al atom. Another pose relaxed to a reacted state, so there may be an easier way. DFT also followed a path whose top lies 0.99 eV lower. Its path ends far above the lowest product."}, {"member": "α-AlF₃(11-20)", "note": "F* + Sn(acac)₂ → acac* + SnF(acac). acac is acetylacetonate. Sn goes to a terminal F that isn't bonded to that Al atom. A learned potential found a lower route with no saddle. No path was converged up to one of its minima, so a higher saddle may lie there. In r²SCAN+rVV10 another proposed path, which wasn't followed, has a saddle 1.1 eV lower. Its path's highest saddle is another motion's. In r²SCAN+rVV10 it is the leaving molecule's desorption (with any later settling of the surface), after the exchange, from the most strongly bound state that a separate search found, into which no path was calculated. Along the path alone it's 1.56 eV. Its own record lists a doubt. ", "HSE06-D3(BJ)": 2.2, "rev-vdW-DF2": 1.97, "RPBE": 0.95, "ωB97M-V": 2.26}, {"member": "β-Si₃N₄(0001) with 6.0 F and 6.0 NH per nm²", "note": "F* + Sn(acac)₂ → acac* + SnF(acac). acac is acetylacetonate. Sn goes to a terminal F of the same Si atom. A learned potential found a lower route with no saddle. In r²SCAN+rVV10 another proposed path, which wasn't followed, has a saddle 1.6 eV lower. Its own record lists a doubt.", "r²SCAN+rVV10": 2.06, "HSE06-D3(BJ)": 2.1, "rev-vdW-DF2": 2.01, "RPBE": 3.26, "ωB97M-V": 1.91}, {"member": "β-ZrF₄(-111)", "note": "F* + Sn(acac)₂ → acac* + SnF(acac). acac is acetylacetonate. Sn goes to a terminal F of the same Zr atom. In r²SCAN+rVV10 it is the leaving molecule's desorption (with any later settling of the surface), after the exchange, from the most strongly bound state that was found, into which no path was calculated. Along the path alone it's 1.35 eV. No saddle was found on its path. Its own record lists a doubt.", "r²SCAN+rVV10": 1.5, "HSE06-D3(BJ)": 1.47, "rev-vdW-DF2": 1.23, "RPBE": 0.0, "ωB97M-V": 1.55}, {"member": "β-ZrF₄(100)", "note": "F* + Sn(acac)₂ → acac* + SnF(acac). acac is acetylacetonate. Sn goes to a terminal F of the same Zr atom. In r²SCAN+rVV10 this path's own products lie 0.5 eV above the saddle. It runs up to products 0.1 eV above their lowest form. Its own record lists a doubt. Off the path, the search met a minimum at -2.00 eV in r²SCAN+rVV10, in which bonds have already changed (Sn161–O176 parted). So there may be an easier way, and no value counts from it.", "r²SCAN+rVV10": 1.66, "HSE06-D3(BJ)": 1.57, "rev-vdW-DF2": 1.36, "RPBE": 0.19, "ωB97M-V": 1.71}, {"member": "β-ZrF₄(100) with one added ZrF₄ unit", "note": "F* + Sn(acac)₂ → acac* + SnF(acac). acac is acetylacetonate. Sn goes to a bridging F that isn't bonded to that Zr atom. Its path ends far above the lowest product."}]}, {"quantity": "the saddle's energy from the gas, in eV"}, {"quantity": "the reaction energy, in eV", "methods_and_checks": ["A model of a step in thermal atomic layer etching. Materials and reagents are varied systematically, so this pair needn't be a known or workable etch. A star marks what is bound to the surface. Each gas is the one written molecule, though some would condense or form dimers, as those of Al and Ga do strongly. Plane-wave PAW DFT on slabs in the DFT code, with no zero-point terms. A learned potential proposed the structures, r²SCAN+rVV10 converged them, and any other method is a single point on those. This sort missed our check against the temperatures at which chlorosilanes begin to exchange Cl for F on fluoride powders, which tests only an order. Over 14 cases, the path's highest point over the free reagent in r²SCAN+rVV10 put 16 of 22 like pairs (73%) in the measured order, where the mark was 75% and chance gives 50%. No other reagent or sort of surface was tested. Si(CH₃)₄, which doesn't react, lay above SiCl₄ on 5 of the 5 fluorides that have both values, where the mark was 5 of 6. No single step's measured barrier was found. RPBE has no dispersion term, so can put a state that dispersion binds, as it does a large adsorbed molecule, far too high. The methods' agreement is therefore also counted without it. A search with twice the effort and another seed led DFT to a highest saddle or a product over 0.1 eV lower in 8 of 28 repeated cases (by up to 1.19 eV), and to another sort of outcome in 3. On bare oxides alone, it found a lower one in 4 of 7. "], "members": [{"member": "AlN(0001), with three F for every four top Al atoms", "note": "F* + Sn(acac)₂ → acac* + SnF(acac). acac is acetylacetonate. The surface after is in the lowest form that was found with the ligand on that atom, and not the path's own. In that form, 7 of the surface's own F have gone to new sites, and that state's energy includes this, on which the methods can differ much. Its own record lists a doubt.", "r²SCAN+rVV10": -2.43, "rev-vdW-DF2": -2.14, "RPBE": -1.64, "HSE06-D3(BJ)": -2.62, "ωB97M-V": -2.35}, {"member": "BaF₂(111)", "note": "F* + Sn(acac)₂ → acac* + SnF(acac). acac is acetylacetonate.", "r²SCAN+rVV10": 0.03, "HSE06-D3(BJ)": -0.04, "rev-vdW-DF2": 0.12, "RPBE": 0.47, "ωB97M-V": 0.01}, {"member": "CaF₂(111)", "note": "F* + Sn(acac)₂ → acac* + SnF(acac). acac is acetylacetonate. Its own record lists a doubt.", "r²SCAN+rVV10": 0.27, "HSE06-D3(BJ)": 0.1, "rev-vdW-DF2": 0.3, "RPBE": 0.47, "ωB97M-V": 0.29}, {"member": "GaF₃(01-12) at its fivefold site", "note": "F* + Sn(acac)₂ → acac* + SnF(acac). acac is acetylacetonate. Its own record lists a doubt.", "r²SCAN+rVV10": -1.46, "HSE06-D3(BJ)": -1.39, "rev-vdW-DF2": -1.28, "RPBE": -0.74, "ωB97M-V": -1.47}, {"member": "GaF₃(01-12) with one added GaF₃ unit", "note": "F* + Sn(acac)₂ → acac* + SnF(acac). acac is acetylacetonate. The surface after is in the lowest form that was found with the ligand on that atom, and not the path's own. Its own record lists a doubt.", "r²SCAN+rVV10": -1.13, "rev-vdW-DF2": -0.95, "RPBE": -0.1, "HSE06-D3(BJ)": -0.98, "ωB97M-V": -1.13}, {"member": "GaN(0001), with three F for every four top Ga atoms", "note": "F* + Sn(acac)₂ → acac* + SnF(acac). acac is acetylacetonate. The surface after is in the lowest form that was found with the ligand on that atom, and not the path's own. In that form, 4 of the surface's own F have gone to new sites, and that state's energy includes this, on which the methods can differ much. Its own record lists a doubt.", "r²SCAN+rVV10": -1.87, "rev-vdW-DF2": -1.66, "RPBE": -1.13, "HSE06-D3(BJ)": -2.09, "ωB97M-V": -1.9}, {"member": "HfF₄(100)", "note": "F* + Sn(acac)₂ → acac* + SnF(acac). acac is acetylacetonate. The surface after is in the lowest form that was found with the ligand on that atom, and not the path's own. Its own record lists a doubt.", "r²SCAN+rVV10": -1.48, "rev-vdW-DF2": -1.26, "RPBE": -0.65, "HSE06-D3(BJ)": -1.46, "ωB97M-V": -1.5}, {"member": "HfF₄(100) with one added HfF₄ unit", "note": "F* + Sn(acac)₂ → acac* + SnF(acac). acac is acetylacetonate. The surfaces before and after are each in the lowest form that was found with the ligand on that atom, and not the path's own. In that form the metal atom has moved by 1.7 Å, and the value includes that. Any moves count from a rebuilt surface, 0.09 eV below the prepared one in r²SCAN+rVV10, in which the Hf atom has 6 F as neighbours. r²SCAN+rVV10 chose those forms, and in rev-vdW-DF2, RPBE and HSE06-D3(BJ) the path's own starting surface is lower. Its own record lists a doubt.", "r²SCAN+rVV10": -1.23, "rev-vdW-DF2": -1.47, "RPBE": -2.04, "ωB97M-V": -1.21}, {"member": "InF₃(01-12)", "note": "F* + Sn(acac)₂ → acac* + SnF(acac). acac is acetylacetonate. Its own record lists a doubt.", "r²SCAN+rVV10": -0.64, "HSE06-D3(BJ)": -0.64, "rev-vdW-DF2": -0.58, "RPBE": -0.2, "ωB97M-V": -0.63}, {"member": "LaF₃(0001)", "note": "F* + Sn(acac)₂ → acac* + SnF(acac). acac is acetylacetonate. Once the gas had left, the ligand moved to another atom. Its own record lists a doubt.", "r²SCAN+rVV10": -0.25, "HSE06-D3(BJ)": -0.38, "rev-vdW-DF2": -0.19, "RPBE": 0.18, "ωB97M-V": -0.28}, {"member": "LiF(100)", "note": "F* + Sn(acac)₂ → acac* + SnF(acac). acac is acetylacetonate. Once the gas had left, the ligand moved to another atom. Its own record lists a doubt.", "r²SCAN+rVV10": 0.81, "HSE06-D3(BJ)": 0.58, "rev-vdW-DF2": 0.79, "RPBE": 0.81, "ωB97M-V": 0.79}, {"member": "MgF₂(110)", "note": "F* + Sn(acac)₂ → acac* + SnF(acac). acac is acetylacetonate. Its own record lists a doubt.", "r²SCAN+rVV10": -0.58, "HSE06-D3(BJ)": -0.68, "rev-vdW-DF2": -0.48, "RPBE": -0.18, "ωB97M-V": -0.59}, {"member": "ScF₃(100) at its fivefold site", "note": "F* + Sn(acac)₂ → acac* + SnF(acac). acac is acetylacetonate. The surface after is in the lowest form that was found with the ligand on that atom, and not the path's own. Its own record lists a doubt.", "r²SCAN+rVV10": -1.11, "rev-vdW-DF2": -0.99, "RPBE": -0.72, "HSE06-D3(BJ)": -1.16, "ωB97M-V": -1.14}, {"member": "ScF₃(100) at its sixfold site", "note": "F* + Sn(acac)₂ → acac* + SnF(acac). acac is acetylacetonate. The surface after is in the lowest form that was found with the ligand on that atom, and not the path's own. Its own record lists a doubt.", "r²SCAN+rVV10": -1.11, "rev-vdW-DF2": -0.99, "RPBE": -0.72, "HSE06-D3(BJ)": -1.16, "ωB97M-V": -1.14}, {"member": "SnF₄(001)", "note": "F* + Sn(acac)₂ → acac* + SnF(acac). acac is acetylacetonate. Its own record lists a doubt.", "r²SCAN+rVV10": -0.83, "HSE06-D3(BJ)": -0.76, "rev-vdW-DF2": -0.81, "RPBE": -0.4, "ωB97M-V": -0.83}, {"member": "SrF₂(111)", "note": "F* + Sn(acac)₂ → acac* + SnF(acac). acac is acetylacetonate.", "r²SCAN+rVV10": 0.18, "HSE06-D3(BJ)": 0.1, "rev-vdW-DF2": 0.28, "RPBE": 0.63, "ωB97M-V": 0.18}, {"member": "YF₃(010)", "note": "F* + Sn(acac)₂ → acac* + SnF(acac). acac is acetylacetonate. The surface after is in the lowest form that was found with the ligand on that atom, and not the path's own. Its own record lists a doubt.", "r²SCAN+rVV10": -0.31, "rev-vdW-DF2": -0.24, "RPBE": 0.18, "HSE06-D3(BJ)": -0.39, "ωB97M-V": -0.33}, {"member": "ZnF₂(110)", "note": "F* + Sn(acac)₂ → acac* + SnF(acac). acac is acetylacetonate.", "r²SCAN+rVV10": -0.71, "HSE06-D3(BJ)": -0.69, "rev-vdW-DF2": -0.57, "RPBE": -0.12, "ωB97M-V": -0.69}, {"member": "ZnF₂(110) with one added ZnF₂ unit", "note": "F* + Sn(acac)₂ → acac* + SnF(acac). acac is acetylacetonate. Its own record lists a doubt.", "r²SCAN+rVV10": -1.17, "HSE06-D3(BJ)": -1.17, "rev-vdW-DF2": -1.09, "RPBE": -0.78, "ωB97M-V": -1.12}, {"member": "amorphous AlF₃", "note": "F* + Sn(acac)₂ → acac* + SnF(acac). acac is acetylacetonate. The surface after is in the lowest form that was found with the ligand on that atom, and not the path's own. Its own record lists a doubt.", "r²SCAN+rVV10": -0.7, "rev-vdW-DF2": -0.64, "RPBE": -0.49, "HSE06-D3(BJ)": -0.68, "ωB97M-V": -0.72}, {"member": "amorphous AlOF", "note": "F* + Sn(acac)₂ → acac* + SnF(acac). acac is acetylacetonate. The surfaces before and after are each in the lowest form that was found with the ligand on that atom, and not the path's own. In that form, 1 of the surface's own O has changed site. That state's energy includes this, on which the methods can differ much. Any moves count from a rebuilt surface, 0.21 eV below the prepared one in r²SCAN+rVV10, in which the Al atom has 4 F and 2 O as neighbours. An O and an F have also traded sites about 5 Å from that atom, which gives 0.05 eV of that gain. Its own record lists a doubt.", "r²SCAN+rVV10": -1.18, "rev-vdW-DF2": -1.07, "RPBE": -0.64, "HSE06-D3(BJ)": -1.26, "ωB97M-V": -1.15}, {"member": "amorphous Al₂O₃ with 7.2 F per nm²", "note": "F* + Sn(acac)₂ → acac* + SnF(acac). acac is acetylacetonate. It's on the prepared surface, which can rebuild to a lower form. The surface after is in the lowest form that was found with the ligand on that atom, and not the path's own. In that form the metal atom has moved by 2.8 Å, and the value includes that. Its own record lists a doubt.", "r²SCAN+rVV10": -1.19, "rev-vdW-DF2": -1.24, "RPBE": -1.09, "HSE06-D3(BJ)": -1.21, "ωB97M-V": -1.31}, {"member": "amorphous GaF₃", "note": "F* + Sn(acac)₂ → acac* + SnF(acac). acac is acetylacetonate. Its own record lists a doubt.", "r²SCAN+rVV10": -1.18, "HSE06-D3(BJ)": -1.17, "rev-vdW-DF2": -1.09, "RPBE": -0.89, "ωB97M-V": -1.17}, {"member": "amorphous HfF₄", "note": "F* + Sn(acac)₂ → acac* + SnF(acac). acac is acetylacetonate. Its own record lists a doubt.", "r²SCAN+rVV10": -1.15, "HSE06-D3(BJ)": -1.22, "rev-vdW-DF2": -1.05, "RPBE": -0.76, "ωB97M-V": -1.15}, {"member": "amorphous HfOF₂", "note": "F* + Sn(acac)₂ → acac* + SnF(acac). acac is acetylacetonate. The surfaces before and after are each in the lowest form that was found with the ligand on that atom, and not the path's own. In that form, 1 of the surface's own F has gone to a new site, and that state's energy includes this, on which the methods can differ much. Any moves count from a rebuilt surface, 0.24 eV below the prepared one in r²SCAN+rVV10, in which the Hf atom has moved 2.1 Å and has 6 F and 1 O as neighbours. r²SCAN+rVV10 chose those forms, and in RPBE the path's own starting surface is lower, and in RPBE the path's own product is lower. Its own record lists a doubt.", "r²SCAN+rVV10": -1.19, "rev-vdW-DF2": -1.05, "RPBE": -0.28, "HSE06-D3(BJ)": -1.24, "ωB97M-V": -1.25}, {"member": "amorphous HfO₂ with 6.7 F per nm²", "note": "F* + Sn(acac)₂ → acac* + SnF(acac). acac is acetylacetonate. The whole face can rebuild to a lower form. The surfaces before and after are each in the lowest form that was found with the ligand on that atom, and not the path's own. In that form, 1 of the surface's own F has gone to a new site, and that state's energy includes this, on which the methods can differ much. Any moves count from a rebuilt surface, 0.21 eV below the prepared one in r²SCAN+rVV10, in which the Hf atom has 5 F and 1 O as neighbours. An O and an F beside that atom have traded sites. r²SCAN+rVV10 chose those forms, and in RPBE the path's own product is lower. Its own record lists a doubt.", "r²SCAN+rVV10": -0.66, "rev-vdW-DF2": -0.39, "RPBE": 0.68, "HSE06-D3(BJ)": -0.63, "ωB97M-V": -0.7}, {"member": "fluorinated anatase TiO₂(101), with 10.3 F per nm²", "note": "F* + Sn(acac)₂ → acac* + SnF(acac). acac is acetylacetonate. Its own record lists a doubt.", "r²SCAN+rVV10": -0.44, "HSE06-D3(BJ)": -0.46, "rev-vdW-DF2": -0.36, "RPBE": 0.22, "ωB97M-V": -0.37}, {"member": "fluorinated bixbyite In₂O₃(111), with 3.4 F per nm²", "note": "F* + Sn(acac)₂ → acac* + SnF(acac). acac is acetylacetonate. The surface after is in the lowest form that was found with the ligand on that atom, and not the path's own. In that form, 1 of the surface's own F has gone to a new site, and that state's energy includes this, on which the methods can differ much. Its own record lists a doubt.", "r²SCAN+rVV10": -0.55, "rev-vdW-DF2": -0.42, "RPBE": 0.17, "HSE06-D3(BJ)": -0.65, "ωB97M-V": -0.57}, {"member": "fluorinated monoclinic HfO₂(-111), with 18.3 F per nm²", "note": "F* + Sn(acac)₂ → acac* + SnF(acac). acac is acetylacetonate. It's on the prepared surface, which can rebuild to a lower form. Its own record lists a doubt. ", "r²SCAN+rVV10": -0.73, "HSE06-D3(BJ)": -0.81, "rev-vdW-DF2": -0.59, "RPBE": 0.23, "ωB97M-V": -0.82}, {"member": "fluorinated monoclinic ZrO₂(-111), with 18.0 F per nm²", "note": "F* + Sn(acac)₂ → acac* + SnF(acac). acac is acetylacetonate. It's on the prepared surface, which can rebuild to a lower form. Its own record lists a doubt.", "r²SCAN+rVV10": -0.68, "HSE06-D3(BJ)": -0.78, "rev-vdW-DF2": -0.58, "RPBE": 0.2}, {"member": "fluorinated rutile SnO₂(110), with 9.3 F per nm²", "note": "F* + Sn(acac)₂ → acac* + SnF(acac). acac is acetylacetonate. The gap all but closes on the way. Its own record lists a doubt.", "r²SCAN+rVV10": -0.18, "HSE06-D3(BJ)": -0.18, "rev-vdW-DF2": -0.1, "RPBE": 0.61}, {"member": "fluorinated wurtzite ZnO(10-10), with 11.9 F per nm²", "note": "F* + Sn(acac)₂ → acac* + SnF(acac). acac is acetylacetonate. It's on the prepared surface, which can rebuild to a lower form. The surface after is in the lowest form that was found with the ligand on that atom, and not the path's own. In that form, 1 of the surface's own O has changed site. That state's energy includes this, on which the methods can differ much. Its own record lists a doubt.", "r²SCAN+rVV10": -1.45, "rev-vdW-DF2": -1.14, "RPBE": -0.17, "HSE06-D3(BJ)": -1.28, "ωB97M-V": -1.47}, {"member": "fluorinated α-Al₂O₃(0001), with 10.2 F per nm²", "note": "F* + Sn(acac)₂ → acac* + SnF(acac). acac is acetylacetonate. It's on the prepared surface, which can rebuild to a lower form. The surface after is in the lowest form that was found with the ligand on that atom, and not the path's own. Its own record lists a doubt.", "r²SCAN+rVV10": -1.47, "rev-vdW-DF2": -1.34, "RPBE": -0.99, "HSE06-D3(BJ)": -1.55, "ωB97M-V": -1.5}, {"member": "fluorinated α-Al₂O₃(0001), with 15.3 F per nm²", "note": "F* + Sn(acac)₂ → acac* + SnF(acac). acac is acetylacetonate. The surface after is in the lowest form that was found with the ligand on that atom, and not the path's own. Its own record lists a doubt.", "r²SCAN+rVV10": 0.98, "rev-vdW-DF2": 0.93, "RPBE": 1.23, "HSE06-D3(BJ)": 0.77, "ωB97M-V": 0.8}, {"member": "fluorinated β-Ga₂O₃(010), with 11.6 F per nm²", "note": "F* + Sn(acac)₂ → acac* + SnF(acac). acac is acetylacetonate. It's on the prepared surface, which can rebuild to a lower form. The surface after is in the lowest form that was found with the ligand on that atom, and not the path's own. Its own record lists a doubt. ", "r²SCAN+rVV10": -1.29, "rev-vdW-DF2": -1.13, "RPBE": -0.67, "HSE06-D3(BJ)": -1.31, "ωB97M-V": -1.27}, {"member": "α-AlF₃(01-12) at its fivefold site", "note": "F* + Sn(acac)₂ → acac* + SnF(acac). acac is acetylacetonate. Its own record lists a doubt.", "r²SCAN+rVV10": -1.49, "HSE06-D3(BJ)": -1.47, "rev-vdW-DF2": -1.34, "RPBE": -0.87, "ωB97M-V": -1.5}, {"member": "α-AlF₃(01-12) at its sixfold site", "note": "F* + Sn(acac)₂ → acac* + SnF(acac). acac is acetylacetonate. The surface after is in the lowest form that was found with the ligand on that atom, and not the path's own. Its own record lists a doubt.", "r²SCAN+rVV10": -1.48, "rev-vdW-DF2": -1.31, "RPBE": -0.81, "HSE06-D3(BJ)": -1.45, "ωB97M-V": -1.48}, {"member": "α-AlF₃(01-12) with one added AlF₃ unit", "note": "F* + Sn(acac)₂ → acac* + SnF(acac). acac is acetylacetonate. The surface after is in the lowest form that was found with the ligand on that atom, and not the path's own. r²SCAN+rVV10 chose that product, and in RPBE the path's own is lower. Its own record lists a doubt.", "r²SCAN+rVV10": -1.03, "rev-vdW-DF2": -0.89, "RPBE": -0.05, "HSE06-D3(BJ)": -0.9, "ωB97M-V": -1.08}, {"member": "α-AlF₃(11-20)", "note": "F* + Sn(acac)₂ → acac* + SnF(acac). acac is acetylacetonate. Its own record lists a doubt.", "r²SCAN+rVV10": -1.74, "HSE06-D3(BJ)": -1.74, "rev-vdW-DF2": -1.57, "RPBE": -1.19, "ωB97M-V": -1.72}, {"member": "β-Si₃N₄(0001) with 6.0 F and 6.0 NH per nm²", "note": "F* + Sn(acac)₂ → acac* + SnF(acac). acac is acetylacetonate. The surface after is in the lowest form that was found with the ligand on that atom, and not the path's own. Its own record lists a doubt.", "r²SCAN+rVV10": 0.38, "rev-vdW-DF2": 0.35, "RPBE": 0.82, "HSE06-D3(BJ)": 0.26, "ωB97M-V": 0.26}, {"member": "β-ZrF₄(-111)", "note": "F* + Sn(acac)₂ → acac* + SnF(acac). acac is acetylacetonate. Its own record lists a doubt.", "r²SCAN+rVV10": -0.63, "HSE06-D3(BJ)": -0.66, "rev-vdW-DF2": -0.51, "RPBE": -0.3, "ωB97M-V": -0.62}, {"member": "β-ZrF₄(100)", "note": "F* + Sn(acac)₂ → acac* + SnF(acac). acac is acetylacetonate. The surface after is in the lowest form that was found with the ligand on that atom, and not the path's own. Its own record lists a doubt.", "r²SCAN+rVV10": -1.32, "rev-vdW-DF2": -1.13, "RPBE": -0.54, "HSE06-D3(BJ)": -1.32, "ωB97M-V": -1.33}, {"member": "β-ZrF₄(100) with one added ZrF₄ unit", "note": "F* + Sn(acac)₂ → acac* + SnF(acac). acac is acetylacetonate. The surfaces before and after are each in the lowest form that was found with the ligand on that atom, and not the path's own. In that form the metal atom has moved by 1.7 Å, and the value includes that. Any moves count from a rebuilt surface, 0.06 eV below the prepared one in r²SCAN+rVV10, in which the Zr atom has 6 F as neighbours. r²SCAN+rVV10 chose those forms, and in rev-vdW-DF2, RPBE and HSE06-D3(BJ) the path's own starting surface is lower. Its own record lists a doubt.", "r²SCAN+rVV10": -1.06, "rev-vdW-DF2": -1.3, "RPBE": -1.89, "HSE06-D3(BJ)": -1.4, "ωB97M-V": -1.04}]}, {"quantity": "the adsorption energy, in eV", "methods_and_checks": ["A model of a step in thermal atomic layer etching. Materials and reagents are varied systematically, so this pair needn't be a known or workable etch. A star marks what is bound to the surface. Each gas is the one written molecule, though some would condense or form dimers, as those of Al and Ga do strongly. Plane-wave PAW DFT on slabs in the DFT code, with no zero-point terms. A learned potential proposed the structures, r²SCAN+rVV10 converged them, and any other method is a single point on those. This sort missed our check against the temperatures at which chlorosilanes begin to exchange Cl for F on fluoride powders, which tests only an order. Over 14 cases, the path's highest point over the free reagent in r²SCAN+rVV10 put 16 of 22 like pairs (73%) in the measured order, where the mark was 75% and chance gives 50%. No other reagent or sort of surface was tested. Si(CH₃)₄, which doesn't react, lay above SiCl₄ on 5 of the 5 fluorides that have both values, where the mark was 5 of 6. No single step's measured barrier was found. RPBE has no dispersion term, so can put a state that dispersion binds, as it does a large adsorbed molecule, far too high. The methods' agreement is therefore also counted without it. A search with twice the effort and another seed led DFT to a highest saddle or a product over 0.1 eV lower in 8 of 28 repeated cases (by up to 1.19 eV), and to another sort of outcome in 3. On bare oxides alone, it found a lower one in 4 of 7. "], "members": [{"member": "BaF₂(111)", "note": "F* + Sn(acac)₂ → acac* + SnF(acac). acac is acetylacetonate. The gas is bound as an adduct, by its Sn to the surface's F.", "r²SCAN+rVV10": -1.3, "HSE06-D3(BJ)": -1.45, "rev-vdW-DF2": -1.04, "RPBE": 0.35, "ωB97M-V": -1.28}, {"member": "CaF₂(111)", "note": "F* + Sn(acac)₂ → acac* + SnF(acac). acac is acetylacetonate. The gas is bound as an adduct, by its Sn to the surface's F. Its own record lists a doubt.", "r²SCAN+rVV10": -1.14, "HSE06-D3(BJ)": -1.25, "rev-vdW-DF2": -0.84, "RPBE": 0.69, "ωB97M-V": -1.09}, {"member": "GaF₃(01-12) at its fivefold site", "note": "No reliable value was found."}, {"member": "GaF₃(01-12) with one added GaF₃ unit", "note": "F* + Sn(acac)₂ → acac* + SnF(acac). acac is acetylacetonate. The gas is bound as an adduct, by its Sn to the surface's F. Its own record lists a doubt.", "r²SCAN+rVV10": -2.2, "HSE06-D3(BJ)": -2.01, "rev-vdW-DF2": -1.7, "RPBE": -0.28}, {"member": "HfF₄(100)", "note": "No reliable value was found."}, {"member": "HfF₄(100) with one added HfF₄ unit", "note": "No reliable value was found."}, {"member": "InF₃(01-12)", "note": "No reliable value was found."}, {"member": "LaF₃(0001)", "note": "No reliable value was found."}, {"member": "LiF(100)", "note": "F* + Sn(acac)₂ → acac* + SnF(acac). acac is acetylacetonate. Once the gas had left, the ligand moved to another atom. Its own record lists a doubt.", "r²SCAN+rVV10": -1.0, "HSE06-D3(BJ)": -1.34, "rev-vdW-DF2": -0.73, "RPBE": 0.75, "ωB97M-V": -0.95}, {"member": "MgF₂(110)", "note": "No reliable value was found."}, {"member": "SrF₂(111)", "note": "F* + Sn(acac)₂ → acac* + SnF(acac). acac is acetylacetonate. The gas is bound as an adduct, by its Sn to the surface's F.", "r²SCAN+rVV10": -1.25, "HSE06-D3(BJ)": -1.37, "rev-vdW-DF2": -0.95, "RPBE": 0.55, "ωB97M-V": -1.21}, {"member": "YF₃(010)", "note": "F* + Sn(acac)₂ → acac* + SnF(acac). acac is acetylacetonate. Its own record lists a doubt.", "r²SCAN+rVV10": -1.17, "HSE06-D3(BJ)": -1.2, "rev-vdW-DF2": -0.9, "RPBE": 0.81, "ωB97M-V": -1.23}, {"member": "ZnF₂(110)", "note": "No reliable value was found."}, {"member": "amorphous AlF₃", "note": "No reliable value was found."}, {"member": "amorphous AlOF", "note": "No reliable value was found."}, {"member": "amorphous Al₂O₃ with 7.2 F per nm²", "note": "No reliable value was found."}, {"member": "amorphous GaF₃", "note": "No reliable value was found."}, {"member": "amorphous HfOF₂", "note": "No reliable value was found."}, {"member": "amorphous HfO₂ with 6.7 F per nm²", "note": "No reliable value was found."}, {"member": "fluorinated bixbyite In₂O₃(111), with 3.4 F per nm²", "note": "F* + Sn(acac)₂ → acac* + SnF(acac). acac is acetylacetonate. The gas is bound as an adduct, by its Sn to the surface's O. Its own record lists a doubt.", "HSE06-D3(BJ)": -1.59, "rev-vdW-DF2": -1.09, "RPBE": 0.69}, {"member": "fluorinated monoclinic HfO₂(-111), with 18.3 F per nm²", "note": "No reliable value was found."}, {"member": "fluorinated monoclinic ZrO₂(-111), with 18.0 F per nm²", "note": "F* + Sn(acac)₂ → acac* + SnF(acac). acac is acetylacetonate. It's on the prepared surface, which can rebuild to a lower form. Its own record lists a doubt.", "r²SCAN+rVV10": -1.22, "HSE06-D3(BJ)": -1.53, "rev-vdW-DF2": -0.83, "RPBE": 0.76}, {"member": "fluorinated rutile SnO₂(110), with 9.3 F per nm²", "note": "F* + Sn(acac)₂ → acac* + SnF(acac). acac is acetylacetonate. The gas is bound as an adduct, by its Sn to the surface's F. The gap all but closes on the way. HSE06-D3(BJ) is less sure here. Its own record lists a doubt.", "r²SCAN+rVV10": -3.79, "HSE06-D3(BJ)": -3.52, "rev-vdW-DF2": -3.99, "RPBE": -2.43}, {"member": "fluorinated wurtzite ZnO(10-10), with 11.9 F per nm²", "note": "F* + Sn(acac)₂ → acac* + SnF(acac). acac is acetylacetonate. It's on the prepared surface, which can rebuild to a lower form. Its own record lists a doubt.", "r²SCAN+rVV10": -1.69, "HSE06-D3(BJ)": -1.6, "rev-vdW-DF2": -1.37, "RPBE": 0.1, "ωB97M-V": -1.62}, {"member": "fluorinated α-Al₂O₃(0001), with 10.2 F per nm²", "note": "No reliable value was found."}, {"member": "fluorinated α-Al₂O₃(0001), with 15.3 F per nm²", "note": "F* + Sn(acac)₂ → acac* + SnF(acac). acac is acetylacetonate. Its own record lists a doubt.", "r²SCAN+rVV10": -0.65, "HSE06-D3(BJ)": -0.83, "rev-vdW-DF2": -0.56, "RPBE": 0.42, "ωB97M-V": -0.72}, {"member": "α-AlF₃(01-12) at its sixfold site", "note": "F* + Sn(acac)₂ → acac* + SnF(acac). acac is acetylacetonate. Its own record lists a doubt. The gas binds more strongly once one of its Sn–O bonds has opened, which the adsorption energy doesn't count.", "r²SCAN+rVV10": -1.69, "HSE06-D3(BJ)": -1.65, "rev-vdW-DF2": -1.27, "RPBE": -0.11, "ωB97M-V": -1.62}, {"member": "α-AlF₃(01-12) with one added AlF₃ unit", "note": "No reliable value was found."}, {"member": "α-AlF₃(11-20)", "note": "F* + Sn(acac)₂ → acac* + SnF(acac). acac is acetylacetonate. The gas is bound as an adduct, by its Sn to the surface's F. Its own record lists a doubt.", "r²SCAN+rVV10": -2.98, "HSE06-D3(BJ)": -2.73, "rev-vdW-DF2": -2.46, "RPBE": -0.34, "ωB97M-V": -3.02}, {"member": "β-Si₃N₄(0001) with 6.0 F and 6.0 NH per nm²", "note": "F* + Sn(acac)₂ → acac* + SnF(acac). acac is acetylacetonate. Its own record lists a doubt.", "r²SCAN+rVV10": -0.73, "HSE06-D3(BJ)": -0.81, "rev-vdW-DF2": -0.6, "RPBE": 0.44, "ωB97M-V": -0.79}, {"member": "β-ZrF₄(100)", "note": "F* + Sn(acac)₂ → acac* + SnF(acac). acac is acetylacetonate. Its own record lists a doubt. Off the path, the search met a minimum at -2.00 eV in r²SCAN+rVV10, in which bonds have already changed (Sn161–O176 parted). So there may be an easier way, and no value counts from it.", "r²SCAN+rVV10": -1.87, "HSE06-D3(BJ)": -1.8, "rev-vdW-DF2": -1.53, "RPBE": 0.19, "ωB97M-V": -1.94}, {"member": "β-ZrF₄(100) with one added ZrF₄ unit", "note": "No reliable value was found."}]}]}